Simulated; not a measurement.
{"material": "amorphous SiO₂/largely crystalline HfO₂ with an oxide layer of 50% Mo and 50% Y", "family": "dipole layers between amorphous silica and largely crystalline hafnia", "design": {"dopant": "Y", "codopant": "Mo", "share": 50}, "added_cations_1e14_per_cm2": {"Mo": 3.63, "Y": 3.63}, "method": "Learned potentials made this structure. NEP89 quenched the two films, and PET-MAD relaxed them, and then, with every mass set to 25 u, melted the middle of the stack at 5000 K, held it at 3200 K for 4.5 ps, cooled it to 1400 K in 9 ps and then to 100 K, and relaxed it. r²SCAN at 500 eV (PAW, Γ point, dipole correction) then relaxed it for up to 12 steps, towards 0.12 eV/Å. Atoms tagged 0 stayed where the potentials put them, and those tagged 2 moved as one body. The undoped stacks' and crystalline oxides' values were calculated beforehand in the DFT code, with the same PAW files. A threshold shift is the vacuum step of a blank, which is the same stack with a layer of HfO₂, less this stack's.", "check_against_measurements": "This method missed its check: for six elements, differences between mean shifts were 0.32 V off, where 0.25 was allowed and predicting no change gives 0.44. That supports a large change's direction, and not its size. The other quantities are unchecked. No measured shift was compared for Mo. Measured with Y alone, in other stacks: −0.14 V for 0.1 nm of its oxide, and −0.22 V for 0.7 nm (Zheng et al., IEEE Transactions on Electron Devices, 2022).", "limits": "There is no silicon channel, gate metal or fixed charge, and the layer was put at the interface by hand. The potentials have no explicit long-range electrostatics. PET-MAD's energies favour large dipoles more than r²SCAN's do, so it probably exaggerates differences between layers. The slab's free faces can set its gap. The melt's height is fixed by an assumed volume for each oxide, which the added thickness mostly repeats.", "note": "This is one small glass. Its step scatters from glass to glass by 0.6 to 1.2 V, depending on the layer, so only the mean of many is a prediction. A state's shares are as the DFT code divides it among the atoms, and another division would give other shares.", "zero_of_the_shifts": "The blank only adds HfO₂ to HfO₂, which should shift nothing, yet its vacuum step lies 0.26 ± 0.05 V from that of the stack with no layer, for an unknown cause. So the zero of these shifts is unsure by about that much, and those from the blank were mostly more negative than the measured ones. This layer's mean shift is negative from the blank and positive from the stack with no layer, so the calculation doesn't show which way it moves a threshold.", "threshold_shift_of_all_cells_V": {"mean": -0.226, "standard_error": 0.074, "cells": 128, "mean_from_the_stack_with_no_layer": 0.039}, "r2SCAN": {"vacuum_step_hafnia_less_silica_eV": -1.082, "slab_gap_eV": 2.867, "highest_filled_state_shares": {"Si": 0.0, "O": 0.92, "Hf": 0.05, "Mo": 0.0, "Y": 0.03}, "lowest_empty_state_shares": {"Si": 0.01, "O": 0.4, "Hf": 0.01, "Mo": 0.57, "Y": 0.01}, "threshold_shift_V": 0.231, "largest_force_left_eV_per_angstrom": 0.08, "dopants": {"Mo": {"effective_coordination_number": 3.58, "oxygen_bond_angstrom": 1.775, "share_of_its_oxygens_on_Si": 0.18, "share_of_its_oxygens_on_Hf": 0.35}, "Y": {"effective_coordination_number": 5.19, "oxygen_bond_angstrom": 2.276, "share_of_its_oxygens_on_Si": 0.14, "share_of_its_oxygens_on_Hf": 0.76}}, "Si_O_Si_bridges": 45, "oxygens_on_one_Si": 6, "O_O_bonds": 0}, "structure_from_the_learned_potentials": {"cell_angstrom": [10.5, 10.5, 30.0], "elements": "Si O Si O O O O O O Si O O O O Si Si O Si O Si O O O O Si O Si Si O O Si O O Si Si Si O O O Si O Si O O O Si Si Si Si O O O O O O O O O O O Si Si O O Si O O Si O O O O O O O Hf Hf O O Hf O O O Hf O O Hf O Hf O O Hf O Hf O O Hf Hf O O Hf O O Hf O O O O Hf Hf Hf O O O O O Hf O Hf O O O O O O O O Hf Hf O O O Hf Hf Hf O O O O O O Hf Hf O O O O O O O Mo O O Mo O O O O Y O O O O Y O Mo O Y Y Mo", "tags": "00010100001101010001111001111001111101100101001000011001000111011110001111212111112121212121211111221211212122221112212222211211122122121222122211111111111111111111111111", "positions_angstrom": [[9.522, 5.212, 6.388], [1.116, 10.161, 7.598], [8.882, 2.516, 6.381], [1.199, 5.607, 17.363], [2.77, 6.05, 5.555], [8.283, 2.854, 12.415], [8.828, 3.955, 5.604], [6.67, 3.954, 8.954], [2.35, 8.626, 5.673], [1.227, 9.735, 6.008], [2.352, 9.643, 11.524], [8.98, 5.473, 12.497], [7.623, 1.512, 6.114], [4.097, 8.248, 10.003], [9.323, 7.994, 6.327], [3.395, 4.407, 9.125], [2.025, 3.406, 5.293], [4.542, 7.228, 8.838], [2.175, 1.933, 7.344], [2.963, 0.57, 11.035], [0.714, 1.854, 9.454], [2.052, 4.152, 10.009], [2.161, 1.872, 11.545], [5.944, 7.46, 8.02], [6.15, 8.318, 6.64], [4.454, 0.752, 11.601], [9.054, 7.061, 12.098], [10.392, 7.994, 9.433], [2.912, 0.451, 9.411], [8.635, 5.38, 7.755], [1.447, 2.0, 5.886], [7.124, 0.211, 12.43], [6.34, 2.229, 10.838], [6.828, 9.173, 11.788], [9.191, 4.041, 11.738], [1.257, 2.868, 10.648], [1.71, 0.561, 5.165], [4.277, 3.099, 9.467], [5.288, 8.912, 12.192], [3.375, 7.465, 6.124], [9.518, 6.581, 5.545], [7.585, 1.609, 11.636], [7.717, 8.217, 6.22], [4.296, 5.732, 9.458], [3.365, 7.484, 7.749], [2.111, 4.739, 6.269], [2.721, 8.194, 10.891], [8.258, 4.146, 8.73], [6.875, 0.624, 7.28], [3.033, 4.495, 7.564], [9.944, 7.774, 7.834], [7.259, 9.354, 10.242], [0.206, 3.495, 11.699], [5.924, 9.937, 6.732], [8.842, 2.826, 7.979], [9.944, 9.522, 9.761], [4.935, 7.755, 5.668], [0.576, 4.932, 6.767], [10.242, 9.147, 5.639], [1.454, 7.76, 9.914], [8.507, 10.234, 9.65], [5.811, 2.668, 9.389], [5.98, 1.523, 8.272], [9.554, 7.118, 10.545], [9.485, 8.547, 14.624], [8.86, 4.314, 10.189], [7.629, 7.849, 12.277], [1.67, 0.915, 8.496], [10.326, 1.927, 6.009], [8.086, 10.448, 8.125], [3.165, 7.299, 12.221], [8.863, 10.064, 14.718], [6.769, 1.085, 19.013], [9.953, 7.869, 13.204], [1.427, 4.588, 24.83], [1.574, 10.065, 19.522], [8.432, 6.033, 23.3], [8.44, 5.631, 17.358], [0.121, 8.701, 18.882], [10.283, 7.617, 20.713], [6.689, 6.174, 19.252], [8.42, 9.782, 17.475], [6.675, 2.198, 22.824], [10.158, 2.37, 20.62], [1.42, 2.145, 24.767], [10.108, 3.663, 19.045], [3.176, 3.44, 24.406], [1.449, 8.744, 21.082], [6.677, 3.447, 24.41], [4.854, 3.545, 20.444], [4.93, 9.839, 24.826], [3.177, 2.32, 20.672], [10.174, 7.44, 22.809], [3.051, 7.413, 20.726], [8.351, 0.99, 21.137], [1.003, 2.234, 16.427], [8.335, 10.22, 19.471], [7.099, 9.482, 15.903], [6.68, 10.167, 23.013], [8.433, 9.845, 24.824], [6.591, 2.313, 20.651], [3.18, 4.911, 23.015], [1.785, 0.063, 17.447], [6.839, 7.508, 20.757], [10.176, 10.166, 23.003], [4.952, 5.232, 17.248], [3.175, 2.19, 22.819], [6.657, 3.552, 15.987], [4.93, 0.782, 23.304], [10.18, 8.694, 24.393], [1.428, 0.779, 23.292], [10.169, 2.194, 22.813], [6.412, 9.14, 19.737], [1.488, 0.939, 21.104], [8.442, 6.216, 21.151], [8.428, 2.152, 24.776], [4.93, 6.03, 23.303], [3.255, 0.989, 19.101], [3.181, 8.693, 24.397], [6.69, 7.446, 22.818], [3.183, 7.439, 22.814], [3.182, 10.163, 23.006], [4.924, 4.591, 24.835], [5.98, 8.324, 16.993], [3.156, 5.931, 19.363], [1.429, 7.397, 24.762], [4.934, 1.112, 21.222], [1.322, 4.912, 19.161], [8.473, 4.944, 19.313], [8.44, 7.402, 24.775], [6.679, 4.918, 23.021], [8.602, 8.738, 20.798], [8.428, 0.786, 23.298], [1.429, 6.025, 23.296], [4.965, 5.12, 19.12], [4.923, 2.148, 24.78], [10.111, 6.198, 19.307], [4.935, 7.398, 24.773], [8.429, 4.596, 24.831], [10.179, 4.912, 23.01], [4.954, 6.62, 21.127], [6.685, 8.695, 24.402], [10.175, 3.442, 24.402], [1.431, 9.839, 24.817], [5.574, 1.89, 13.959], [5.417, 6.54, 14.174], [8.226, 7.707, 15.327], [1.387, 6.204, 21.127], [3.821, 1.921, 16.391], [10.168, 0.804, 19.208], [7.01, 2.352, 17.155], [8.647, 1.08, 10.528], [1.45, 3.441, 20.824], [4.369, 7.807, 13.64], [2.668, 3.338, 18.576], [3.262, 0.438, 14.044], [3.274, 8.04, 14.883], [8.679, 2.015, 16.909], [10.253, 0.252, 16.599], [6.805, 3.552, 18.678], [0.191, 8.615, 15.694], [6.2, 0.756, 16.587], [8.312, 3.476, 20.805], [10.202, 7.011, 17.214], [3.344, 8.86, 19.366], [4.842, 0.464, 13.436], [5.511, 9.433, 14.495], [6.588, 6.139, 16.32], [4.994, 9.977, 18.414], [2.449, 1.91, 17.37]]}, "structure_after_r2SCAN": {"cell_angstrom": [10.5, 10.5, 30.0], "elements": "Si O Si O O O O O O Si O O O O Si Si O Si O Si O O O O Si O Si Si O O Si O O Si Si Si O O O Si O Si O O O Si Si Si Si O O O O O O O O O O O Si Si O O Si O O Si O O O O O O O Hf Hf O O Hf O O O Hf O O Hf O Hf O O Hf O Hf O O Hf Hf O O Hf O O Hf O O O O Hf Hf Hf O O O O O Hf O Hf O O O O O O O O Hf Hf O O O Hf Hf Hf O O O O O O Hf Hf O O O O O O O Mo O O Mo O O O O Y O O O O Y O Mo O Y Y Mo", "tags": "00010100001101010001111001111001111101100101001000011001000111011110001111212111112121212121211111221211212122221112212222211211122122121222122211111111111111111111111111", "positions_angstrom": [[9.522, 5.212, 6.388], [1.116, 10.161, 7.598], [8.882, 2.516, 6.381], [1.292, 5.097, 17.382], [2.77, 6.05, 5.555], [8.288, 2.794, 12.415], [8.828, 3.955, 5.604], [6.67, 3.954, 8.954], [2.35, 8.626, 5.673], [1.227, 9.735, 6.008], [2.354, 9.61, 11.518], [8.961, 5.398, 12.473], [7.623, 1.512, 6.114], [4.102, 8.26, 9.988], [9.323, 7.994, 6.327], [3.398, 4.401, 9.126], [2.025, 3.406, 5.293], [4.542, 7.228, 8.838], [2.175, 1.933, 7.344], [2.992, 0.527, 11.037], [0.72, 1.844, 9.462], [2.06, 4.134, 10.016], [2.208, 1.847, 11.542], [5.944, 7.46, 8.02], [6.15, 8.318, 6.64], [4.484, 0.662, 11.612], [9.103, 6.976, 12.079], [10.408, 7.964, 9.434], [2.917, 0.447, 9.408], [8.635, 5.38, 7.755], [1.447, 2.0, 5.886], [7.153, 0.162, 12.426], [6.341, 2.192, 10.835], [6.882, 9.117, 11.789], [9.2, 3.972, 11.731], [1.285, 2.84, 10.66], [1.71, 0.561, 5.165], [4.285, 3.099, 9.464], [5.347, 8.825, 12.176], [3.375, 7.465, 6.124], [9.518, 6.581, 5.545], [7.588, 1.564, 11.624], [7.717, 8.217, 6.22], [4.289, 5.732, 9.456], [3.365, 7.484, 7.749], [2.111, 4.739, 6.269], [2.737, 8.16, 10.895], [8.258, 4.146, 8.73], [6.875, 0.624, 7.28], [3.033, 4.495, 7.564], [9.944, 7.774, 7.834], [7.29, 9.304, 10.238], [0.218, 3.441, 11.708], [5.924, 9.937, 6.732], [8.842, 2.826, 7.979], [9.956, 9.49, 9.767], [4.935, 7.755, 5.668], [0.576, 4.932, 6.767], [10.242, 9.147, 5.639], [1.467, 7.729, 9.915], [8.52, 10.202, 9.642], [5.817, 2.664, 9.392], [5.98, 1.523, 8.272], [9.573, 7.06, 10.522], [9.564, 8.203, 14.667], [8.882, 4.258, 10.182], [7.718, 7.825, 12.29], [1.67, 0.915, 8.496], [10.326, 1.927, 6.009], [8.086, 10.448, 8.125], [3.202, 7.24, 12.187], [8.938, 9.717, 14.791], [6.86, 0.592, 19.057], [10.06, 7.67, 13.199], [1.52, 4.051, 24.864], [1.666, 9.54, 19.575], [8.525, 5.496, 23.334], [8.514, 5.197, 17.381], [0.206, 8.194, 18.927], [10.375, 7.094, 20.744], [6.792, 5.69, 19.284], [8.476, 9.317, 17.508], [6.768, 1.661, 22.858], [10.245, 1.853, 20.651], [1.514, 1.608, 24.801], [10.2, 3.158, 19.079], [3.269, 2.904, 24.44], [1.539, 8.218, 21.124], [6.77, 2.91, 24.444], [4.94, 3.033, 20.493], [5.023, 9.302, 24.86], [3.268, 1.807, 20.723], [10.267, 6.903, 22.843], [3.146, 6.893, 20.758], [8.443, 0.468, 21.175], [1.148, 1.752, 16.444], [8.404, 9.711, 19.512], [7.174, 9.094, 15.912], [6.773, 9.63, 23.047], [8.526, 9.308, 24.858], [6.672, 1.798, 20.701], [3.273, 4.374, 23.048], [1.864, -0.423, 17.507], [6.94, 7.0, 20.796], [10.27, 9.63, 23.037], [5.069, 4.785, 17.297], [3.268, 1.653, 22.852], [6.824, 3.14, 16.015], [5.023, 0.245, 23.338], [10.273, 8.157, 24.426], [1.521, 0.242, 23.326], [10.262, 1.657, 22.847], [6.513, 8.614, 19.742], [1.574, 0.414, 21.141], [8.539, 5.694, 21.178], [8.521, 1.615, 24.81], [5.023, 5.493, 23.337], [3.348, 0.482, 19.152], [3.274, 8.156, 24.43], [6.783, 6.909, 22.852], [3.277, 6.902, 22.848], [3.275, 9.626, 23.04], [5.017, 4.054, 24.868], [6.03, 7.918, 16.957], [3.25, 5.425, 19.389], [1.523, 6.86, 24.796], [5.028, 0.578, 21.248], [1.417, 4.4, 19.176], [8.573, 4.449, 19.334], [8.533, 6.865, 24.809], [6.772, 4.381, 23.055], [8.695, 8.215, 20.823], [8.521, 0.249, 23.332], [1.522, 5.488, 23.33], [5.074, 4.628, 19.172], [5.016, 1.611, 24.814], [10.209, 5.689, 19.32], [5.028, 6.861, 24.807], [8.522, 4.059, 24.865], [10.272, 4.375, 23.044], [5.05, 6.088, 21.148], [6.778, 8.158, 24.436], [10.268, 2.905, 24.436], [1.524, 9.302, 24.851], [5.583, 1.759, 13.986], [5.416, 6.378, 14.169], [8.29, 7.322, 15.282], [1.48, 5.681, 21.155], [3.967, 1.384, 16.48], [10.252, 0.298, 19.233], [7.106, 1.931, 17.189], [8.648, 1.05, 10.514], [1.536, 2.916, 20.854], [4.433, 7.685, 13.623], [2.789, 2.827, 18.618], [3.316, 0.248, 14.032], [3.315, 7.954, 14.836], [8.785, 1.596, 17.01], [10.324, -0.161, 16.691], [6.86, 3.073, 18.726], [0.245, 8.205, 15.763], [6.314, 0.349, 16.615], [8.396, 2.962, 20.821], [10.307, 6.521, 17.223], [3.446, 8.36, 19.417], [4.897, 0.318, 13.446], [5.6, 9.261, 14.48], [6.654, 5.743, 16.346], [5.084, 9.506, 18.469], [2.563, 1.399, 17.42]]}, "run_times": ["melt and quench of 2 cells with the learned potential PET-MAD, 64 runs (170 atoms): 2,051 to 5,493 s each on 4 vCPUs (AMD EPYC, Intel Xeon).", "r²SCAN relaxation, 128 runs (170 atoms): 131 to 1,350 s each on 16 vCPUs (AMD EPYC, Intel Xeon).", "HSE06 single point, 4 runs (170 atoms): 487 to 845 s each on 16 vCPUs (AMD EPYC, Intel Xeon)."]}